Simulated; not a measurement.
{"formula": "CaNi(CO3)2", "space_group": "R-3", "property": "lattice thermal conductivity", "of": {"temperature_K": 600}, "method": {"name": "the phonons' Boltzmann equation with three-phonon, four-phonon and isotope scattering but none by spins, and wave-like tunnelling between branches, on forces from r²SCAN+U", "program": "The DFT code, phono3py 4.13 and FourPhonon 1.3, with our own scripts for the force constants", "known_error": "In our test of r²SCAN near 300 K on 44 crystals that are bonded in three dimensions, it lay typically 13% above single crystals' measured values and 50% above polycrystals', and one in ten was off by a factor of 2. None of those was a metal or a magnet, or held hydrogen."}, "notes": ["The crystal is taken as perfectly ordered, and any mixing of its elements on one kind of site, as in a solid solution, would usually lower the conductivity, and greatly if their masses differ widely.", "The conductivity is a mean over directions, for the perfect lattice as it is at 0 K, whether or not that survives to this temperature.", "The force constants were fitted to the forces in 142 randomly displaced supercells, with Born charges found by perturbation theory with PBEsol+U, on the crystal as relaxed in that, with a U of 6.2 eV on Ni.", "The forces are those of the ferromagnetic state that was calculated, at 0 K. Heat that the spins carry is left out, and so is their scattering of phonons. That scattering would lower the lattice's part, above all where the spins are disordered. In our test at 300 K, MnF₂, MnO and MnTe, and NiO and Fe₂O₃ with a U, came out at 0.7 to 1.4 times their measured conductivities, but Cr₂O₃ at 3.4 times.", "The strongest bonds set the cubic forces' share, which says little of a loosely held atom.", "The carriers' medians are weighted by the heat that each mode carries, and that of the free path needn't be the product of the other two. These medians follow whichever modes still carry the heat, so more scattering can raise them.", "Branches are counted from the lowest at each wavevector.", "The phonons' mesh has 1,089 wavevectors, and a listed mode's share of the heat is that of all its equivalent wavevectors together. The modes nearest Γ also stand for the longer waves that the mesh misses, so their shares, and those of the lowest frequencies, depend on the mesh. The four-phonon rates are sampled at random, so the lifetime and share of a mode that is scattered mostly that way can be far off.", "Tunnelling between branches is in the conductivity, and is left out of the shares of the heat and of the medians.", "The heat capacity and the diffusivity too are the vibrations' alone.", "Wavevectors q are in the reciprocal axes of the conventional cell.", "The remaining notes are on the crystal's structure and ground state.", "In our tests on oxides of divalent Mn or Ni, the gap in r²SCAN with a U was mostly too narrow, by up to 1.8 eV.", "r²SCAN+U can choose the wrong magnetic order, or give one to a crystal that really has none."], "caution": "The crystal's structure or ground state is in some doubt; see the notes after the results.", "structure": {"cell": {"a": 4.787, "c": 15.904}, "sites": [["Ca", "3a", 0, 0, 0], ["Ni", "3b", 0, 0, 0.5], ["C", "6c", 0, 0, 0.2412], ["O", "18f", 0.0294, 0.282, 0.2428]], "relaxed_in": "r²SCAN+U (U = 2.4 eV on Ni)", "starting_structure": "a calculated one from the Alexandria database"}, "values": {"conductivity_W_per_m_K": 3.4, "conductivity_by_axis_W_per_m_K": {"a": 3.7, "b": 3.7, "c": 3.0}, "isotopically_pure_conductivity_W_per_m_K": 3.4, "conductivity_in_100_nm_grains_W_per_m_K": 2.9, "conductivity_by_axis_within_one_100_nm_grain_W_per_m_K": {"a": 3.2, "b": 3.2, "c": 2.4}, "frequency_below_which_heat_is_carried_in_100_nm_grains_cm-1": {"50%": 93, "90%": 226}, "percent_of_heat_by_the_lowest_three_branches_in_100_nm_grains": 74, "lattice_thermal_diffusivity_mm2_per_s": 1.1, "isochoric_heat_capacity_MJ_per_m3_K": 3.25, "heat_carriers": {"median_free_path_nm": 11, "median_speed_km_per_s": 3.6, "median_lifetime_ps": 2.3, "percent_of_heat_capacity_that_carries_half_the_heat": 0.87}, "frequency_below_which_heat_is_carried_cm-1": {"50%": 79, "90%": 211}, "percent_of_heat_by_frequency_cm-1": {"0 to 50": 23, "50 to 100": 39, "100 to 150": 18, "150 to 200": 8, "200 to 250": 6, "250 to 300": 2, "over 300": 4}, "percent_of_heat_by_branch": {"1": 22, "2": 30, "3": 27, "4": 3, "5": 2, "6": 3, "7 to 30": 13}, "modes_that_carry_the_most_heat": [{"branch": 3, "at": "q = (1/11, 0, 0)", "equivalent_wavevectors": 6, "frequency_cm-1": 58, "speed_km_per_s": 7.9, "lifetime_ps": 7.7, "percent_of_heat": 6.3}, {"branch": 2, "at": "q = (1/11, 0, 0)", "equivalent_wavevectors": 6, "frequency_cm-1": 33, "speed_km_per_s": 5.0, "lifetime_ps": 14, "percent_of_heat": 4.7}, {"branch": 3, "at": "q = (0, 0, 1/3)", "equivalent_wavevectors": 2, "frequency_cm-1": 41, "speed_km_per_s": 5.8, "lifetime_ps": 25, "percent_of_heat": 4.0}, {"branch": 2, "at": "q = (1/11, 0, 1/3)", "equivalent_wavevectors": 6, "frequency_cm-1": 34, "speed_km_per_s": 3.6, "lifetime_ps": 21, "percent_of_heat": 3.2}, {"branch": 3, "at": "q = (0, 1/11, 1/3)", "equivalent_wavevectors": 6, "frequency_cm-1": 66, "speed_km_per_s": 6.7, "lifetime_ps": 5.7, "percent_of_heat": 3.0}, {"branch": 1, "at": "q = (0, 1/11, 1/3)", "equivalent_wavevectors": 6, "frequency_cm-1": 37, "speed_km_per_s": 3.9, "lifetime_ps": 12, "percent_of_heat": 2.1}, {"branch": 3, "at": "q = (1/11, 0, 1/3)", "equivalent_wavevectors": 6, "frequency_cm-1": 75, "speed_km_per_s": 7.3, "lifetime_ps": 2.9, "percent_of_heat": 1.8}, {"branch": 2, "at": "q = (0, 1/11, 1/3)", "equivalent_wavevectors": 6, "frequency_cm-1": 46, "speed_km_per_s": 5.3, "lifetime_ps": 5.3, "percent_of_heat": 1.7}], "heat_capacity_weighted_anharmonic_linewidth_percent_of_frequency": 3.8, "that_linewidth_without_four_phonon_scattering_percent": 2.5, "cubic_forces_at_classical_thermal_displacements_percent_of_harmonic": 18, "four_phonon_percent_of_heat_carrying_phonons_scattering": 19, "tunnelling_percent_of_conductivity": 15}, "ground_state": {"method": "r²SCAN+U", "program": "dft", "energy_above_hull_meV_per_atom": 3, "magnetic_order": "ferromagnetic", "kind_of_order_is_decided_in_this_method": false}, "notes_on_the_results": {"notes": ["The conductivity would be 32% higher without four-phonon scattering, and unchanged in the relaxation-time approximation.", "Our own correction for the longest sound waves, which phono3py's mesh samples poorly, gives 11% of the conductivity.", "The grains' walls are taken to scatter every phonon. The conductivity in grains includes 0.53 W/(m K) of tunnelling, which was calculated again with the walls' scattering added to the modes' widths. The values by axis within one grain include tunnelling.", "Tunnelling isn't calculated again for the mean values without four-phonon scattering and with one isotope of each element, but is held at 0.53 W/(m K).", "By the fitted force constants, the lowest optical mode at Γ is 151 cm⁻¹, with 59% of its kinetic energy on O and 36% on Ca; and the lowest mode of the waves that double the cell, at q = (0, 1/2, 1), is 84 cm⁻¹, moving the atoms mostly perpendicular to c, with 35% of its kinetic energy on O, 31% on Ni and 29% on Ca. A mode can be low because its atoms are heavy, so these shares needn't show which atom is held most loosely.", "A separate calculation of its harmonic spectrum, by frozen waves, found no imaginary mode at its own wavevectors.", "The remaining notes are on the crystal's structure and ground state.", "The magnetic order is undecided, since the lowest states are too close to rank with confidence.", "The gap depends on the order: in r²SCAN+U and on the same k-points, another state, with opposed spins and no net moment, has a gap that is 0.10 eV wider."]}, "run_times": {"this_property": ["Drawing of randomly displaced supercells: 2 s on 4 vCPUs (AMD EPYC).", "r²SCAN+U single point, 116 runs (spin-polarised): from 10 s (30 atoms, 12 k-points) to 89 s (50 atoms, 12 k-points) on 4 vCPUs, summing to 50 min.", "r²SCAN+U single point, 6 runs (50 atoms, 12 k-points, spin-polarised): 3 s each on one H100 GPU, summing to 20 s.", "r²SCAN+U single point, 24 runs (spin-polarised): from 8 s (50 atoms, 6 k-points) to 38 s (50 atoms, 12 k-points) on 16 vCPUs, summing to 6.4 min.", "PBEsol+U single point, 2 runs (10 atoms, spin-polarised): 8 s (98 k-points) and 17 s (432 k-points) on 4 vCPUs.", "PBEsol+U relaxation (10 atoms, 98 k-points, spin-polarised, 6 steps): 5 s on 16 vCPUs (AMD EPYC).", "PBEsol+U single point with band energies, 3 runs (10 atoms, 432 k-points, spin-polarised): from 11 s (bands at 75 k-points) to 34 s (bands at 141 k-points) on 4 vCPUs (Intel Xeon), summing to 59 s.", "PBEsol+U DFPT permittivity and Born charges with their ground state (10 atoms, 98 k-points, spin-polarised): 2.9 min on 4 vCPUs (Intel Xeon Platinum 8259CL).", "phono3py and FourPhonon, phonon Boltzmann transport with three-phonon scattering and randomly sampled four-phonon processes, after a fit of force constants to given forces (10 atoms, 1,089 three-phonon q-points): 3.9 min on 16 vCPUs (AMD EPYC).", "Together these used 6.4 vCPU-hours and 20 s of an H100."]}}